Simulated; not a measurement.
{"molecule": "Pt(OH)2", "what": "The cross section and rate for the ionisation of dihydroxoplatinum by electrons, with its polarisability, in the gas", "formula": "H2O2Pt", "ligands": {"OH": "hydroxo"}, "about": "Each species is calculated as one molecule in vacuum, in its lowest form found. Molecules are chosen to fill series, and some have never been made.", "series": ["The ions of M(OH)2, in the gas", "The ions of Pt(OH)X, in the gas", "The ions of PtX2, in the gas", "The ions of PtCp₂₋ₙ(OH)ₙ, in the gas", "The ions of Pt(OH)₂₋ₙ(acac)ₙ, in the gas"], "method": {"structure": "The lowest form found of the neutral, a triplet, from starts that the learned potential OrbMol-v2 proposed. It was relaxed in ωB97X-D3(BJ), in PySCF.", "cross_section": "The binary-encounter-Bethe (BEB) model of Kim and Rudd (Phys. Rev. A 50, 3954), a formula with no fitted constant, on the binding and kinetic energies of Hartree–Fock orbitals from PySCF 2.15.1. Those are in def2-TZVP. The level with the largest share (87%) of the orbital that ωB97X-D3(BJ)'s ion lacks is moved to ωB97M-V's vertical ionisation energy, as is any that lies above that, and the others keep Hartree–Fock's energies, which are often too deep. The rates depend strongly on those levels, so they're rougher than the peak. It's the total over all the ions that a collision gives, but leaves out excitation followed by autoionisation. Orbitals of like energies are listed together. Atoms beyond Ne have that basis uncontracted, and SBKJC core potentials, after Huo and Kim (Chem. Phys. Lett. 319, 576). Ionisation from those cores is left out.", "on_G₀W₀'s_levels": "The same sum, on ωB97X-D3(BJ)'s orbitals in that basis, with their binding energies from PySCF's G₀W₀ (density-fitted, by analytic continuation), and with no level moved. Each estimates a band of the photoelectron spectrum, without spin–orbit coupling, though beyond about 20 eV a real band often breaks up into satellites. Levels that DFT puts deeper than 40 eV only keep DFT's energies, and are marked so. A level's make-up is Löwdin's, in the free atoms' orbitals. Each spin has levels of its own, which only roughly stand for the ion's multiplets.", "dipole_and_polarisability": "ωB97M-V without its VV10 term, in PySCF, with all electrons in x2c-TZVPPall and diffuse functions. The polarisability is the electronic part alone, from the dipole in small static fields."}, "checks_against_measurements": ["On 1 measured peak cross section of a transition metal's compound, BEB on Hartree–Fock's levels is off by 0.30 Å² (2.0%), but that is too few to judge. BEB on G₀W₀'s levels is off by 9.7%.", "The rates, and the cross sections away from the peak, aren't checked.", "On 23 measured first photoelectron bands of transition metals' compounds (mostly closed shells), G₀W₀ is off by a mean of 0.25 eV (2.6%) and at most 0.7 eV, which passes the limit of 5% that was set beforehand. Their deeper levels aren't checked.", "On 16 measured polarisabilities (of hydrides, halides, three metallocenes and OsO4), ωB97M-V is off by a mean of 0.31 Å³ (3.6%), which passes the limit of 6% that was set beforehand, as do its trends. It had no case like this one, so this counts as unchecked."], "doubts": ["Some of these results are doubtful; see the notes after them."], "vertical_ionisation_energy_eV": {"ωB97M-V": 9.74, "PBE0-D3(BJ)": 9.63, "r²SCAN-D4": 9.49, "B2GP-PLYP-D3(BJ)": 10.07, "CCSD(T)": 9.72}, "Hartree–Fock_orbitals_[binding_eV,kinetic_eV,electrons]": [[11.3, 45.0, 1], [11.6, 56.7, 1], [11.9, 74.6, 1, "moved to the ionisation energy"], [12.4, 54.6, 1], [12.7, 64.9, 2], [13.0, 71.7, 1], [13.1, 60.4, 1], [13.7, 52.8, 1], [13.8, 62.2, 1], [14.4, 64.0, 3], [15.1, 56.2, 1], [17.6, 57.5, 4], [20.2, 52.4, 2], [34.7, 74.4, 1], [35.7, 73.4, 3], [71.1, 64.4, 3], [74.2, 63.8, 2], [75.8, 64.2, 1], [121.7, 49.4, 1], [124.5, 48.9, 1], [559.2, 794.5, 4]], "BEB_cross_section_Å²": {"10 eV": 0.00985, "12 eV": 0.13, "15 eV": 0.836, "20 eV": 2.57, "30 eV": 5.32, "50 eV": 7.82, "70 eV": 8.62, "100 eV": 8.76, "200 eV": 7.49, "500 eV": 4.68, "1000 eV": 2.91}, "its_peak": {"eV": 90, "Å²": 8.79}, "BEB_rate_coefficient_for_Maxwellian_electrons_m³_per_s": {"kT = 2 eV": {"value": 1.2e-16, "with_the_methods'_highest_and_lowest_ionisation_energies": [1.2e-16, 1.3e-16]}, "kT = 3 eV": {"value": 1.2e-15, "with_the_methods'_highest_and_lowest_ionisation_energies": [1.2e-15, 1.2e-15]}, "kT = 5 eV": {"value": 9e-15, "with_the_methods'_highest_and_lowest_ionisation_energies": [8.9e-15, 9.2e-15]}, "kT = 10 eV": {"value": 5.2e-14, "with_the_methods'_highest_and_lowest_ionisation_energies": [5.2e-14, 5.3e-14]}}, "on_G₀W₀'s_levels": {"G₀W₀_levels_[binding_eV,kinetic_eV,electrons,make-up]": [[9.7, 76.5, 1, "57% O 2p, 43% Pt 5d"], [10.0, 53.9, 1, "61% Pt 5d, 27% Pt 6s"], [10.2, 44.0, 1, "40% Pt 6s, 39% Pt 5d"], [10.4, 63.4, 2, "100% Pt 5d"], [10.8, 71.1, 1, "65% Pt 5d, 24% O 2p"], [11.3, 57.0, 1, "98% O 2p"], [11.4, 64.1, 2, "100% Pt 5d"], [11.8, 62.1, 1, "97% O 2p"], [12.5, 62.6, 2, "98% O 2p"], [12.8, 54.3, 1, "64% O 2p, 36% Pt 5d"], [13.6, 57.5, 1, "69% O 2p, 24% Pt 5d"], [14.5, 57.5, 1, "57% Pt 5d, 43% O 2p"], [14.8, 59.3, 1, "51% O 2p, 45% Pt 5d"], [16.5, 57.6, 2, "78% O 2p"], [18.4, 53.4, 2, "62% O 2p, 21% Pt 5d"], [30.4, 74.2, 2, "76% O 2s"], [31.1, 75.3, 2, "76% O 2s"], [64.2, 64.7, 5, "100% Pt 5p", "DFT's"], [66.2, 64.4, 1, "98% Pt 5p", "DFT's"], [110.5, 50.3, 2, "99% Pt 5s", "DFT's"], [523.4, 793.9, 4, "100% O 1s", "DFT's"]], "BEB_cross_section_Å²": {"10 eV": 0.0111, "12 eV": 0.512, "15 eV": 1.86, "20 eV": 4.16, "30 eV": 7.3, "50 eV": 10.0, "70 eV": 10.7, "100 eV": 10.7, "200 eV": 8.97, "500 eV": 5.51, "1000 eV": 3.4}, "its_peak": {"eV": 83, "Å²": 10.8}, "BEB_rate_coefficient_for_Maxwellian_electrons_m³_per_s": {"kT = 2 eV": 2.9e-16, "kT = 3 eV": 2.4e-15, "kT = 5 eV": 1.5e-14, "kT = 10 eV": 7.5e-14}, "agreement": "Its first level, at 9.75 eV, is 2% below ωB97M-V's vertical ionisation energy without its spin–orbit shift. Its peak is 23% above that on Hartree–Fock's levels, and its rate at kT = 3 eV is 97% above theirs."}, "in_ωB97M-V": {"dipole_moment_D": 0.0, "mean_polarisability_Å³": 7.14}, "atoms_in_ωB97X-D3(BJ)_Å": "Pt 0.000 0.000 0.000; O 1.585 -0.124 0.979; H 2.461 -0.043 0.594; O -1.585 0.122 -0.979; H -2.461 0.044 -0.594", "notes_on_the_results": {"doubts": ["The singlet of Pt(OH)2 lies too close to its triplet to be sure of its spin.", "In ωB97M-V, Pt(OH)2⁺ at the neutral's structure is a mixture of spins (⟨S²⟩ is 1.04, against 0.75 for a pure doublet), and no energy is corrected for that."]}, "run_times": ["ωB97X-D3(BJ) relaxations of a neutral species, with its vibrations, and its single points in four functionals and with spin–orbit coupling, and its ions at that structure, its Hartree–Fock orbitals and its dipole in small fields, in PySCF (5 atoms): 1,078 s on 4 vCPUs (AMD EPYC).", "ωB97X-D3(BJ) single points of a neutral and its cation, with the neutral's Hartree–Fock orbitals and G0W0 levels, in PySCF (5 atoms): 43 s on 4 vCPUs (AMD EPYC)."]}